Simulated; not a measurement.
{"formula": "Sr2HgBiP", "space_group": "P2_1/m", "property": "optical response and colour of a metal", "method": {"name": "r²SCAN+rVV10", "program": "dft", "known_error": "In our tests on 21 metals, its reflectance near 633 nm missed the measured one by 4 percentage points in the median, but by 19 to 28 in copper, TiN and AuAl₂, and in an earlier test by 38 in VN."}, "notes": ["The spectrum is that of independent particles, without local fields or spin–orbit coupling. The free electrons' damping isn't calculated, but taken as 0.1 eV. The transitions between bands are smeared by 0.1 eV, and their lifetimes, which would smooth peaks and dips, are left out.", "A reflectance is a flat surface's at normal incidence, and the colour is that of its mirror reflection in daylight. They and ε are means over polarisations. The film is free-standing and has that mean ε, and the sunlight is AM1.5G. The sphere is far smaller than the wavelength, and a value for a range is a mean over photon energy."], "caution": "The crystal's structure or ground state is in some doubt; see the notes after the results.", "structure": {"cell": {"a": 7.881, "b": 4.576, "c": 9.318, "beta": 106.24}, "sites": [["Sr", "2e", 0.1892, 0.25, 0.3948], ["Sr", "2e", 0.2196, 0.25, 0.9758], ["Hg", "2e", 0.5156, 0.25, 0.7376], ["Bi", "2e", 0.7154, 0.25, 0.3005], ["P", "2e", 0.8398, 0.25, 0.8223]], "relaxed_in": "r²SCAN+rVV10", "starting_structure": "a calculated one from the Alexandria database"}, "values": {"unscreened_plasma_energy_of_free_electrons_eV": null, "polarisation_of_plasmon_and_onset": "none, as they are those of the mean ε", "lowest_plasmon_eV": null, "interband_onset_eV": null, "reflectance_percent": {"450 nm": 40, "550 nm": 42, "633 nm": 43, "650 nm": 43}, "permittivity_at_633_nm": {"ε1": 14, "ε2": 13}, "interband_ε2": {"0.5 eV": 3.0, "0.75 eV": 2.5, "1 eV": 2.8, "1.25 eV": 4.0, "1.5 eV": 7.8, "2 eV": 14, "3 eV": 9.8, "5 eV": 6.3}, "colour_CIELAB": {"L*": 71, "a*": 0, "b*": 3, "C*": 3}, "sunlight_absorbed_by_an_opaque_piece_percent": 61, "daylight_through_a_10_nm_film_percent": 30, "width_of_hyperbolic_range_eV": 0.0, "absorption_of_a_small_sphere_in_water_um2_per_um3": {"400 to 700 nm": 13, "700 to 1350 nm": 1.6}, "mean_interband_ε2_from_800_to_2500_nm": 3.8}, "ground_state": {"method": "r²SCAN+rVV10", "program": "dft", "energy_above_hull_meV_per_atom": 16, "magnetic_order": "none"}, "notes_on_the_results": {"notes": ["In this method it is a semimetal, whose few free carriers depend on how the Fermi level is smeared. Their plasma energy comes out about 0.2 eV (0.4 along b, 0.1 nearly perpendicular to the bc plane and 0.1 at 3° from c), which is too rough to count as a value, and the plasmon gets none either.", "Up to 8 eV, the mean ε₂ of the transitions between bands has a local peak of 14 at 2.2 eV. It is already over 1 at 0.3 eV, the lowest energy that is looked at, so no onset is given.", "At 633 nm, depending on the polarisation, the reflectance runs from 38 to 48%, a contrast of 9 points by the unrounded values.", "The absorption of a small sphere of it in water has no strong, clear peak between 0.5 and 5 eV, but rises to 69 μm² per μm³ by 5 eV. The sphere's plasmon needs ε₁ near −3.5 and a small ε₂.", "From 3.64 eV to 6.04 eV, ε₁ is negative for one polarisation and positive for another. But to count as hyperbolic it has to be larger in size than ε₂ in both, and no such range is 0.05 eV wide. Within that stretch it comes nearest at 4.32 eV, where ε is −6.1 + 8.0i nearly perpendicular to the bc plane and 4.7 + 5.2i at 4° from c.", "The remaining notes are on the crystal's structure and ground state.", "The ground state's bands, in r²SCAN+rVV10, touch or overlap only slightly, and that functional can close a real gap."]}, "run_times": {"this_property": ["r²SCAN+rVV10 single point with independent-particle optics (10 atoms, 200 k-points, 100-point k-mesh for the optics, 167 bands, k·p interpolation between the k-points): 43 s on 16 vCPUs (Intel Xeon)."]}}